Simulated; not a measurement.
{"formula": "YBr3", "space_group": "R-3", "property": "Seebeck coefficient against doping and temperature", "of": {"carriers": "holes"}, "method": {"name": "Boltzmann equation at a constant relaxation time, on HSE06's bands with spin–orbit coupling, as our own script fitted them to its levels and r²SCAN's", "program": "The DFT code and BoltzTraP2 26.3.1", "known_error": "In our only tests with gaps over 1 eV in r²SCAN, on three oxides and TiCoSb, whose gaps reach 2.2 eV, it fell short of all 14 measured coefficients, typically by a third."}, "notes": ["BoltzTraP2 interpolated the bands from 144 k-points that symmetry leaves distinct, and misses further points near the edges by about 1 meV.", "Each mass is that of one parabolic band with as many holes and the same conductivity or Seebeck coefficient.", "The values without an axis are for grains of all orientations side by side.", "While one sign of carrier conducts, the coefficient depends on how the relaxation time changes with energy, and not on its length. The second set of values has scattering in proportion to the density of states, which in doped crystals missed measurements by more, nearly always falling short, and sometimes had the wrong sign.", "The highest power factor is sought among the dopings of 10¹⁷ to 10²¹ per cm³ that give the coefficient the carriers' own sign, and leave the Fermi level within 0.5 eV of the gap.", "Doping only moves the Fermi level in the static crystal's bands, which is crude at 10²¹ per cm³. Phonon drag and polarons are left out, and whether the crystal can be so doped or so heated isn't calculated.", "The remaining notes are on the crystal's structure and ground state.", "The gap of a halide in r²SCAN+rVV10 is typically 25 to 35% too narrow, by our tests."], "structure": {"cell": {"a": 7.064, "c": 18.998}, "sites": [["Y", "6c", 0, 0, 0.1663], ["Br", "18f", 0.0009, 0.3501, 0.4163]], "relaxed_in": "r²SCAN+rVV10", "starting_structure": "a calculated one from the Materials Cloud three-dimensional crystals database, as copied in the data set Massive Atomic Diversity"}, "values": {"net_doping_per_cm3": [1e+18, 1e+19, 1e+20, 1e+21], "seebeck_coefficient_microvolt_per_K": {"300 K": [539, 342, 163, 61], "600 K": [649, 451, 260, 108], "900 K": [715, 517, 322, 146]}, "seebeck_coefficient_with_scattering_by_density_of_states_microvolt_per_K": {"300 K": [470, 275, 102, -2], "600 K": [569, 371, 180, 25], "900 K": [634, 436, 240, 63]}, "seebeck_coefficient_by_axis_microvolt_per_K": {"a": {"300 K": [554, 358, 181, 76], "600 K": [674, 476, 284, 121], "900 K": [734, 536, 340, 156]}, "c": {"300 K": [531, 335, 152, 46], "600 K": [632, 435, 243, 96], "900 K": [701, 503, 308, 136]}}, "conductivity_over_relaxation_time_1e18_per_ohm_m_s": {"300 K": [0.022, 0.22, 2.0, 12], "600 K": [0.016, 0.16, 1.5, 10], "900 K": [0.011, 0.11, 1.0, 8.1]}, "conductivity_over_relaxation_time_by_axis_1e18_per_ohm_m_s": {"a": {"300 K": [0.011, 0.11, 1.0, 9.2], "600 K": [0.0093, 0.093, 0.91, 7.7], "900 K": [0.0072, 0.072, 0.7, 5.9]}, "c": {"300 K": [0.044, 0.43, 3.8, 19], "600 K": [0.028, 0.28, 2.6, 16], "900 K": [0.018, 0.18, 1.7, 12]}}, "fermi_level_below_the_valence_band_top_eV": {"300 K": [-0.1, -0.04, 0.04, 0.18], "600 K": [-0.26, -0.14, -0.02, 0.15], "900 K": [-0.47, -0.29, -0.11, 0.1]}, "conductivity_mass_in_electron_masses": {"300 K": [1.3, 1.3, 1.4, 2.3], "600 K": [1.8, 1.8, 1.9, 2.7], "900 K": [2.6, 2.6, 2.7, 3.5]}, "seebeck_mass_in_electron_masses": {"300 K": [1.4, 1.4, 1.5, 2.1], "600 K": [1.7, 1.7, 1.7, 2.0], "900 K": [1.9, 1.9, 1.9, 1.9]}, "highest_power_factor_over_relaxation_time_1e10_W_per_m_K2_s": {"300 K": 5.3, "600 K": 13, "900 K": 18}, "doping_at_that_power_factor_per_cm3": {"300 K": 1e+20, "600 K": 5e+20, "900 K": 7e+20}, "seebeck_coefficient_at_that_power_factor_microvolt_per_K": {"300 K": 140, "600 K": 149, "900 K": 175}, "gap_of_these_bands_eV": 4.83}, "ground_state": {"method": "r²SCAN+rVV10", "program": "dft", "energy_above_hull_meV_per_atom": 0, "magnetic_order": "none"}, "notes_on_the_results": {"notes": ["The bands are r²SCAN's, corrected by a fit to HSE06's own levels at 46 k-points. Near the edges the fit misses a point that is left out of it by about 2 meV, on average.", "The bands have a gap of 4.83 eV, against a gap of 4.14 eV in r²SCAN with spin–orbit coupling.", "Within 0.3 eV of their top, the valence bands have maxima at Γ (one valley) and at Γ (one valley, 0.17 eV lower)."]}, "run_times": {"this_property": ["r²SCAN single point, 2 runs (8 atoms): 6 s (50 k-points) and 7 s (162 k-points) on 4 vCPUs (AMD EPYC).", "r²SCAN single point with band energies, 2 runs (8 atoms, 50 k-points): 6 s (bands at 41 k-points) and 8 s (bands at 34 k-points) on 4 vCPUs (AMD EPYC).", "r²SCAN+SOC single point with band energies, 4 runs (8 atoms, 50 k-points): from 4 s (bands at 4 k-points) to 37 s (bands at 150 k-points) on 16 vCPUs (AMD EPYC), summing to 60 s.", "Gaussian-process model of a hybrid's correction to the bands, 3 runs: 1 to 2 s each on 4 vCPUs, summing to 4 s.", "HSE06+SOC single point with band energies, 2 runs (8 atoms, 25 k-points, light settings): 94 s (bands at 18 k-points) and 2.0 min (bands at 23 k-points) on 16 vCPUs.", "BoltzTraP2, band interpolation and Boltzmann transport (8 atoms, 14 bands, 144 irreducible k-points): 6 s on 4 vCPUs (AMD EPYC).", "BoltzTraP2, band interpolation and search for valleys (8 atoms, 14 bands, 144 irreducible k-points): 2 s on 4 vCPUs (AMD EPYC).", "Together these used 75 vCPU-minutes."]}}